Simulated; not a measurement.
{"formula": "Co2FeGe", "space_group": "Fm-3m", "property": "relaxed structure and ground state", "method": {"name": "rev-vdW-DF2", "program": "VASP 6.6.1", "in_general": "The crystal is relaxed with density functional theory in VASP, a plane-wave PAW code, using rev-vdW-DF2, a nonlocal van der Waals functional, with spin. DFT starts from a learned potential's guess (PET-MAD or PET-OMat) where that lies near the starting structure, and from the starting structure too where the guess goes far. A few collinear magnetic orders are tried wherever a moment survives, and the relaxation keeps the starting symmetry unless such an order lowers it. All this is at 0 K, for perfectly ordered crystals, without zero-point energy, spin–orbit coupling or a Hubbard U. VASP gives the energies, forces and stresses, and our own optimiser moves the atoms and the cell, with the stress corrected for the finite cutoff.", "caveats": ["This functional's exchange is a GGA's, which makes a magnetic insulator's gap far too narrow, or closes it. In our test rev-vdW-DF2 gave NiCl₂ 1.0 eV, where HSE06 gave 4.2."]}, "notes": ["This functional's exchange is a GGA's, which makes a magnetic insulator's gap far too narrow, or closes it. In our test rev-vdW-DF2 gave NiCl₂ 1.0 eV, where HSE06 gave 4.2."], "values": {"volume_Å3_per_atom": 11.55, "density_g_per_cm3": 8.85, "formation_energy_eV_per_atom": -0.143, "band_gap_eV": 0.0, "magnetic_order": "ferromagnetic", "net_spin_moment_μB_per_formula_unit": 5.5, "largest_atomic_spin_moment_μB": 2.8}, "structure": {"cell": {"a": 5.696}, "sites": [["Co", "8c", 0.25, 0.25, 0.25], ["Fe", "4a", 0, 0, 0], ["Ge", "4b", 0.5, 0.5, 0.5]], "relaxed_in": "rev-vdW-DF2", "starting_structure": "a calculated one from the Materials Project", "before_relaxation": {"space_group": "Fm-3m", "cell": {"a": 5.703}, "sites": [["Co", "8c", 0.25, 0.25, 0.25], ["Fe", "4a", 0, 0, 0], ["Ge", "4b", 0.5, 0.5, 0.5]]}}, "notes_on_the_results": {"notes": ["Relaxed Co₂FeGe: space group Fm-3m, 4 atoms in the primitive cell, 11.55 Å³ per atom, 8.85 g/cm³", "Neighbours: Co has 4 Ge at 2.47 Å, 4 Fe at 2.47 Å and 6 Co at 2.85 Å. Fe has 8 Co at 2.47 Å and 6 Ge at 2.85 Å. Ge has 8 Co at 2.47 Å and 6 Fe at 2.85 Å.", "Formation energy: −0.143 eV per atom, from ferromagnetic hcp Co (space group P6_3/mmc), ferromagnetic bcc Fe (space group Im-3m) and Ge (space group Fd-3m).", "Magnetism: ferromagnetic, with a net moment of 5.50 μB per formula unit (μ₀M = 1.386 T). The moments within atomic spheres, whose radii are about 0.4 of each atom's shortest bond and so grow with it, are Co 1.36, Fe 2.80 μB.", "This is the lowest state found from nine collinear starts. On the structure relaxed from parallel spins, rougher runs with fewer k-points give the states these energies in meV per Co or Fe atom, by the share of pairs that are opposed: parallel, 0; 1/4 of Co–Fe at 2.47 Å and 1/3 of Co–Co at 2.85 Å (1.0 μB on Co), +75; 1/4 of Co–Fe at 2.47 Å and half of Co–Co at 2.85 Å (0.9 μB on Co), +86. With each relaxed and with the full k-points, the best other state of short period lies 78 meV per Co or Fe atom higher. An order that turns over less often, as with two layers up and two down, or unevenly, as with one spin in four, lies closer to parallel spins, at +60 meV per Co or Fe atom with the full k-points, but isn't counted as the best other state. The list leaves out further states, from +127 up.", "Band gap (rev-vdW-DF2): none, so it is a metal. The density of states at the Fermi level, averaged over about 0.1 eV, is 0.86 per eV per atom. Its spin polarisation is 56%, in favour of the minority spin."]}, "run_times": {"this_calculation": ["VASP, rev-vdW-DF2 single point, 11 runs: from 22 s (4 atoms, 8×8×8 k-mesh, light settings) to 4.7 min (8 atoms, 500 k-points, spin-polarised) on 16 vCPUs, summing to 22 min.", "VASP, rev-vdW-DF2 single point, 2 runs (16 atoms, spin-polarised): 4.3 min (128 k-points, light settings) and 15 min (240 k-points) on 32 vCPUs.", "The learned potential PET-OMat, finite-difference Hessian to precondition DFT's relaxation, 6 runs: from 7 s (4 atoms) to 11 s (8 atoms) on 4 vCPUs, summing to 60 s.", "VASP, rev-vdW-DF2 relaxation, 5 runs (spin-polarised): from 71 s (4 atoms, 432 k-points, 2 steps) to 15 min (8 atoms, 216 k-points, 6 steps) on 16 vCPUs (AMD EPYC), summing to 34 min.", "VASP, rev-vdW-DF2 relaxation (16 atoms, 108 k-points, spin-polarised, 6 steps): 28 min on 32 vCPUs (AMD EPYC).", "VASP, rev-vdW-DF2 single point with band energies (4 atoms, 13×13×13 k-mesh, bands at 96 k-points, spin-polarised): 2.2 min on 16 vCPUs (AMD EPYC).", "Together these used 41 vCPU-hours."]}}